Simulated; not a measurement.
{"formula": "YCo3C", "space_group": "Pm-3m", "property": "orbital make-up of the electronic states", "method": {"name": "r²SCAN, with Löwdin's projections of the states", "program": "our DFT code", "known_error": "In our tests on 61 crystals, our DFT code and VASP agreed within 0.05 eV on a centre and 1 point on a share nine times in ten, but another choice of orbitals often changes a share by 10 to 60% of itself, and typically moves a centre by 0.1 eV, or by 0.3 for an early metal's d and 0.7 for a metal's p."}, "notes": ["Our DFT code projects the states on free atoms' orbitals, made orthogonal by Löwdin's method, and our own script averages over energy, so counts and shares are approximate.", "A shell's centre is the mean energy of the middle 80% of its filled states, over all its element's atoms, and its marks are the means around their 10% and 90% points. Its count includes its share of the bonds, so a formally empty shell has one too.", "Energies are from the Fermi level, and states are counted down to −12 eV, or −17 for Y 4d and C 2p. A shell may have gaps between its marks, so its centre is a mean and needn't be a level. Weight in a distant band can pull a mark far out, and the centre too.", "Densities of states are of both spins, and are converged to about 5%, except beside narrow peaks and in dips. Those at the Fermi level are averaged over about 0.1 eV, so beside a steep edge they take in its tail.", "The rest of the states lies in shells that aren't named, such as most elements' outer s, or in no orbital, as between the atoms. Most metals' empty p shells aren't projected on, so their neighbours' counts and shares take in part of that weight.", "The d shell of Y is wide enough to take in part of the neighbours' states, so its weight in the filled states and at the Fermi level can be too high.", "The remaining notes are on the crystal's structure and ground state.", "r²SCAN puts the magnetic metals Cr, Fe and Co too low in energy beside many of their compounds, so one that has been made can seem unstable, most of all where that element is among its competing phases.", "r²SCAN can give a metal moments that are too large, or that the real one lacks, and can choose the wrong order."], "structure": {"cell": {"a": 3.953}, "sites": [["Y", "1a", 0, 0, 0], ["Co", "3c", 0, 0.5, 0.5], ["C", "1b", 0.5, 0.5, 0.5]], "relaxed_in": "r²SCAN", "starting_structure": "a calculated one from the Alexandria database"}, "values": {"filled_shells": {"Y 4d": {"electrons_per_atom": 2.3, "centre_eV": -2.55, "lower_mark_eV": -5.7, "upper_mark_eV": -0.8}, "Co 3d": {"electrons_per_atom": 7.7, "centre_eV": -2.1, "lower_mark_eV": -4.1, "upper_mark_eV": -0.5}, "C 2p": {"electrons_per_atom": 3.6, "centre_eV": -4.8, "lower_mark_eV": -6.3, "upper_mark_eV": -1.4}}, "states_at_the_fermi_level_per_eV_per_atom": 0.4, "mean_states_per_eV_per_atom_in_ranges_from_the_fermi_level": {"−1.5 to 0 eV": 1.05, "−0.3 to 0 eV": 0.48, "0 to 0.3 eV": 0.3, "0 to 1.5 eV": 0.37}, "shares_at_the_fermi_level_percent": {"Co 3d": 65, "C 2p": 15, "Y 4d": 10, "the rest": 11}, "states_at_the_fermi_level_per_eV_per_atom_of_its_element": {"Y 4d": 0.19, "Co 3d": 0.43, "C 2p": 0.29}}, "ground_state": {"method": "r²SCAN", "program": "our DFT code", "energy_above_hull_meV_per_atom": 192, "magnetic_order": "ferromagnetic"}, "notes_on_the_results": {"notes": ["Within 1.5 eV of the Fermi level the density of states, per eV and atom and averaged over about 0.1 eV, is highest (2.42) at −0.55 eV. It stays above half of that from −0.72 to −0.33 eV. Within 1.5 eV of the Fermi level it is lowest (0.27) at +0.35 eV."]}, "run_times": {"this_property": ["Our DFT code, r²SCAN single point with density of states (5 atoms, 9×9×9 k-mesh, 17×17×17 k-mesh for the density of states, spin-polarised): 36 s on 4 vCPUs (Intel Xeon)."]}}